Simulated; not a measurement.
{"reaction": "[Sn(C₆H₄O₂)(OH)₃(H₂O)]⁻ + 2 H⁺ + 2 e⁻ ⇌ [Sn(C₆H₄O₂)(OH)]⁻ + 3 H₂O", "what": "Reduction of Sn(IV) with 1 × catecholate, at a net charge of −1, to Sn(II), with a proton for each electron", "ligand": {"name": "catecholate", "as_a_neutral_molecule": "C₆H₆O₂", "SMILES_without_its_movable_protons,_and_with_its_donors_numbered": "[O-:1]c1ccccc1[O-:2]"}, "about": "An equilibrium in water at 25 °C and infinite dilution, of the sort that decides what wet etches, cleans and polishes dissolve and keep in solution. A complex here has one central atom, and is given in its lowest form found, with whatever number of bound waters that has. Ions and ligands are crossed to fill series, so many of these species would really precipitate, polymerise or react further, or form too slowly to be seen, and none of that is considered.", "series": ["Reduction of M(IV) with 1 × catecholate, at a net charge of −1, to M(II), with a proton for each electron", "Reduction of Sn(IV) with 1 × L, at a net charge of −1, to Sn(II), with a proton for each electron", "Reduction of Sn(IV) with n × catecholate, at a net charge of −1, to Sn(II), with a proton for each electron", "Reduction of Sn(IV) with 1 × catecholate, at a net charge of q, to Sn(II), with a proton for each electron"], "method": {"solvent": "There are two models of the water, both inside a continuum. The fuller one gives each solute 12 explicit outer waters, beyond any that are bound to its centre. The other has no outer waters. The continuum has no hydrogen bonds, and hydrates small or highly charged ions too weakly, so without outer waters a reaction that neutralises charge is often too favourable by many powers of ten.", "structures": "The learned potential OrbMol-v2, with a cheap continuum and corrections from DFT, searched the number of bound waters, the donors, the protons' places, the shape and the conformation. The lowest forms were then relaxed in B3LYP-D4 by PySCF, in C-PCM water with SMD's radii, with def2-SVP on H to F, def2-TZVP on heavier atoms (less the main groups' f functions), and diffuse functions on N, chalcogens and halogens. They were ranked by their free energy in ωB97M-V, the main method, less 8 kJ/mol for each bound water, which is our estimate of its gain from outer waters. The lowest was given outer waters, as were any close second and any likely form with one or two more bound waters, which may last only among outer ones. The lowest of those was then taken, by that method and the potential's vibrations, or by DFT's own where those were in doubt. It's used in every method. The model with no outer waters uses the form from which that cluster was begun, which needn't be its own lowest. Except under its clusters, a species is described below as it is with no outer waters.", "outer_waters": "The learned potential searched about 250 arrangements of the outer waters on that form, and B3LYP-D4 relaxed the whole of the likeliest cluster in which the solute keeps its protons and ligands. Its vibrations are from one-sided differences of DFT's forces, less the potential's estimate of their anharmonic error. A solute X has the chemical potential of X(H₂O)₁₂, less that of (H₂O)₁₂ at a twelfth of the liquid's concentration. One minimum so stands for the liquid's many arrangements. Bound waters may come off as it relaxes, which leaves more than 12 outer ones, and those further ones are subtracted at water's own chemical potential. The solute's conformation isn't searched again among the waters, so it may keep an inner hydrogen bond that they would really open. A free ligand, or an ion with only water's ligands, usually has the mean of two or three independent searches. Any CCSD(T) value with outer waters is ωB97M-V's, plus what CCSD(T) changes in the reaction without them, in which each proton is for this counted as H₃O⁺ less H₂O. There is none if a species has another form among the waters.", "free_energies": "All methods share the terms for nuclear motion: a rigid rotor with B3LYP-D4's unscaled harmonic vibrations, from differences of its forces, with Grimme's free-rotor entropy for modes under about 100 cm⁻¹. Small imaginary wavenumbers, which waters' nearly free turns often give, count as real. The terms include the spin's multiplicity and the symmetry number, which for a complex and its clusters is that of its donors on the nearest ideal polyhedron, halved if it's chiral and its ligand isn't. A linear complex has the whole molecule's, if that is larger. Other forms, conformers and orbital degeneracy aren't counted. Solutes are at 1 mol/L, and water is the pure liquid.", "energies": "Final energies are single points by PySCF, in the def2-TZVPD basis with density fitting, in SMD's continuum of water at 25 °C, with SMD18's radii for Br and I and at least 2 Å for each metal. Elements past Kr have def2's scalar-relativistic core potentials, and there is no other relativity, no spin–orbit coupling and no counterpoise correction. The second continuum is C-PCM, with 1.2 times the van der Waals radii (1.32 Å for H, and at least 2.4 Å for metals) and no surface tensions. The values in a vacuum are on the same structures. There most ions with two or more negative charges don't bind their last electrons, which only the basis holds in. CCSD(T) is a composite estimate of its basis limit in a vacuum, with ωB97M-V's solvation energy added: Hartree–Fock in quadruple zeta, MP2's correlation extrapolated from triple and quadruple zeta (both by PySCF), and Psi4's DLPNO-CCSD(T) less its local MP2 in triple zeta, with its normal cut-offs, but for a tight one on pairs and looser ones on triples. The bases are jun-cc-pV(n+d)Z for H, B to F and Al to Cl, cc-pwCVnZ for the d block, and aug-cc-pwCVnZ less its highest diffuse shell for the heavier p block, with core potentials from Cu on. The d block's outer cores and the heavier p block's d shells are correlated, and other cores are frozen. On 14 small reactions of ours, the local approximation was 0.014 eV (0.6% of their mean size) from canonical CCSD(T) on average, and at most 0.04 eV (3%), and bound every complex a little too weakly.", "water": "With outer waters, a water molecule's chemical potential is the step from (H₂O)₁₂ to (H₂O)₁₃, by the means of about 16 searches of each. Without them, it's that of one molecule in the continuum, at 55.34 mol/L.", "electrons": "The electron is at the standard hydrogen electrode, with H₂ gas at 1 bar calculated in the same method.", "properties": "Charges, spins and Wiberg's bond orders are of ωB97M-V's orbitals in SMD, in intrinsic atomic orbitals that are built on the free atoms' Hartree–Fock orbitals. The frontier levels are that calculation's too, where the lowest empty one is often a diffuse state, and the dipole is about the centre of mass.", "tests": "Of 464 species that were searched again with twice the starts, 13 came out over 14 kJ/mol lower with outer waters, which is 2.5 powers of ten in a constant, and 13 as much higher. The largest fall was 25 kJ/mol. Of 925 searches of outer waters on ions that had several, 1 ended over 25 kJ/mol above their middle one, or the lower of two. Such a stray is left out, but wouldn't be noticed in a complex with a ligand, which nearly always has only one. In 189 reactions with no outer waters, ωB97M-V/def2-QZVPPD was 2.9 kJ/mol from the main method on average (4.2% of their free energies' mean size). In 189 reactions with no outer waters, ωB97M-V by Psi4 was 0.9 kJ/mol from the main method on average (1.3% of their free energies' mean size).", "runs": "The runs below include those on rival forms, whose warnings needn't apply to the forms that are used."}, "results": [{"model": "with 12 outer waters", "equation": "[Sn(C₆H₄O₂)(OH)₃(H₂O)]⁻ + 2 H⁺ + 2 e⁻ ⇌ [Sn(C₆H₄O₂)(OH)]⁻ + 3 H₂O", "known_error": "Against 76 potentials that were measured, or follow from measured constants, ωB97M-V's values with 12 outer waters were 0.20 V off on average (34% of their mean size), with a mean error of +0.12. The other methods' average misses were: PBE0-D3(BJ) 0.19, r²SCAN-D4 0.31, CCSD(T) 0.08 (on 12). Between like-charged cases that differ only in the ion or the ligand, the 104 changes were off by 35% of their measured mean size, and 96% of the 83 of 0.2 V or more had the right sign. Within one oxidation state, the 46 changes were off by 14% of their measured mean size, and 100% of the 35 of 0.2 V or more had the right sign. The check of ωB97M-V, whose marks were 0.3 V, 50% and 85%, was passed. For the 6 with this case's charges, the mean error was +0.17, with a standard deviation of 0.39. For the 4 with this ion, the mean error was −0.08. Too few have this ligand to give an error for those.", "scatter": "Independent searches of one solute's outer waters scatter by about 6 kJ/mol, which here is a standard deviation of about 0.04 in the value.", "standard potential against the hydrogen electrode, in V": {"ωB97M-V": 0.02, "PBE0-D3(BJ)": 0.15, "r²SCAN-D4": -0.04, "CCSD(T)": 0.01}, "agreement": "The 4 methods differ in sign, and span 0.19. They share the structures and the model of the water, whose errors aren't in that spread."}, {"model": "with no outer waters", "equation": "[Sn(C₆H₄O₂)(OH)₃(H₂O)]⁻ + 2 H⁺ + 2 e⁻ ⇌ [Sn(C₆H₄O₂)(OH)]⁻ + 3 H₂O", "known_error": "Against 76 potentials that were measured, or follow from measured constants, ωB97M-V's values with no outer waters were 0.47 V off on average (83% of their mean size), with a mean error of +0.43. The other methods' average misses were: PBE0-D3(BJ) 0.36, r²SCAN-D4 0.27, LC-ωPBE-D3(BJ) 0.44, CCSD(T) 0.29 (on 12). Between like-charged cases that differ only in the ion or the ligand, the 104 changes were off by 29% of their measured mean size, and 99% of the 83 of 0.2 V or more had the right sign. Within one oxidation state, the 46 changes were off by 18% of their measured mean size, and 100% of the 35 of 0.2 V or more had the right sign. The check of ωB97M-V, whose marks were 0.3 V, 50% and 85%, was missed. For the 6 with this case's charges, the mean error was +0.29, with a standard deviation of 0.45. For the 4 with this ion, the mean error was +0.70. Too few have this ligand to give an error for those.", "standard potential against the hydrogen electrode, in V": {"ωB97M-V": 0.22, "PBE0-D3(BJ)": 0.3, "r²SCAN-D4": 0.14, "LC-ωPBE-D3(BJ)": 0.15, "CCSD(T)": 0.21}, "agreement": "The 5 methods agree in sign, and span 0.16, or 73% of ωB97M-V's value. They share the structures and the model of the water, whose errors aren't in that spread.", "in_another_continuum": {"ωB97M-V in C-PCM": 0.21}}], "change_per_unit_of_pH_V": -0.059, "free_energy's_parts_kJ_per_mol, with H₂ as the reductant": {"ωB97M-V energy in a vacuum": 31.7, "ωB97M-V SMD solvation": -43.5, "B3LYP-D4 nuclear motion, with spin and symmetry": -31.2, "total with no outer waters": -43.0, "ωB97M-V change to the model with outer waters": 39.5, "total with 12 outer waters": -3.5}, "species": [{"species": "[Sn(C₆H₄O₂)(OH)₃(H₂O)]⁻", "spin": "singlet", "coordination_number": 6, "shape": "octahedral", "opposite_each_other": ["H₂O and OH", "OH and phenolic O of C₆H₄O₂", "OH and phenolic O of C₆H₄O₂"], "bonds_to_the_centre": [{"donor": "phenolic O of C₆H₄O₂", "B3LYP-D4_lengths_Å": [2.09, 2.096], "ωB97M-V_bond_orders": [0.47, 0.47]}, {"donor": "OH", "B3LYP-D4_lengths_Å": [2.028, 2.034, 2.043], "ωB97M-V_bond_orders": [0.59, 0.58, 0.57]}, {"donor": "H₂O", "B3LYP-D4_lengths_Å": [2.403], "ωB97M-V_bond_orders": [0.21]}], "ωB97M-V_charges_e": {"Sn": 1.93, "C₆H₄O₂": -1.3, "OH, on average": -0.59, "H₂O": 0.14}, "most_positive_proton": {"on": "O", "ωB97M-V_charge_e": 0.431, "B3LYP-D4_bond_length_Å": 0.972}, "ωB97M-V_levels_eV": {"highest filled": -7.582, "lowest empty": 0.466}, "ωB97M-V_dipole_D": 6.99, "ωB97M-V_SMD_solvation_energy_kJ_per_mol": -297.0, "CCSD_T1_diagnostic": 0.0144, "B3LYP-D4_zero_point_energy_kJ_per_mol": 391.3, "symmetry_number": 1, "searched": {"relaxations by the learned potential": 176, "constitutions ranked by DFT": 12, "forms that DFT began to relax": 9}, "other_forms": [{"form": "[Sn(C₆H₄O₂)(OH)₃]⁻", "spin": "singlet", "shape": "trigonal bipyramidal", "donors": {"phenolic O of C₆H₄O₂": 2, "OH": 3}, "free_energy_above_it_with_no_outer_waters_kJ_per_mol": {"ωB97M-V": 5.1, "PBE0-D3(BJ)": -1.2, "r²SCAN-D4": 6.5, "LC-ωPBE-D3(BJ)": 0.2}}], "B3LYP-D4_harmonic_wavenumbers_cm⁻¹": "76i 42 67 88 107 114 140 154 160 178 185 189 200 228 230 258 261 321 466 472 511 511 541 547 552 575 582 630 635 757 758 803 817 829 853 869 875 945 987 1043 1109 1144 1222 1278 1289 1359 1478 1510 1569 1619 1634 3168 3175 3183 3192 3740 3791 3793 3797 3818", "B3LYP-D4_atoms_Å": "Sn 0.000 0.000 0.000; O -0.442 -0.196 -2.040; C 0.547 -0.825 -2.708; C 0.481 -1.079 -4.082; C 1.534 -1.738 -4.734; C 2.657 -2.149 -4.011; C 2.735 -1.902 -2.632; C 1.693 -1.243 -1.971; O 1.726 -0.985 -0.647; H -0.404 -0.753 -4.636; H 1.469 -1.928 -5.809; H 3.480 -2.663 -4.515; H 3.608 -2.218 -2.054; O 0.615 -0.276 1.913; O 0.700 1.915 -0.123; O -1.937 0.374 0.495; O -0.763 -2.277 0.077; H -0.054 0.049 2.534; H 0.608 2.245 -1.030; H -2.481 0.466 -0.303; H -0.034 -2.900 0.240; H -1.393 -2.423 0.802", "its_clusters_with_outer_waters": [{"hydrogen_bonds_given_to_the_outer_waters": 4, "hydrogen_bonds_taken_from_them": 8, "ωB97M-V_charge_on_them_e": -0.35, "B3LYP-D4_bonds_to_the_centre_Å": {"phenolic O of C₆H₄O₂": [2.09, 2.099], "OH": [2.044, 2.053, 2.075], "H₂O": [2.207]}, "ωB97M-V_chemical_potential_less_that_with_no_outer_waters_kJ_per_mol": -24.4}], "the_first_cluster's_B3LYP-D4_atoms_Å": "Sn 0.000 0.000 0.000; O -0.964 -0.426 -1.815; C -0.085 -0.675 -2.809; C -0.487 -0.934 -4.123; C 0.470 -1.184 -5.118; C 1.831 -1.177 -4.801; C 2.247 -0.920 -3.486; C 1.302 -0.669 -2.487; O 1.656 -0.417 -1.205; H -1.555 -0.936 -4.356; H 0.143 -1.384 -6.141; H 2.578 -1.372 -5.575; H 3.307 -0.912 -3.222; O 1.120 0.081 1.719; O 0.118 2.035 -0.390; O -1.779 0.195 0.988; O -0.097 -2.172 0.381; H 1.219 1.007 2.000; H 0.813 2.217 -1.041; H -2.490 0.411 0.350; H 0.783 -2.612 0.625; H -0.738 -2.362 1.118; O 0.698 3.171 1.988; H 0.472 2.872 1.069; H -0.027 2.783 2.530; O 3.589 -0.960 1.485; H 2.688 -0.560 1.622; H 3.982 -0.386 0.793; O 0.314 -1.370 3.833; H 0.275 -0.795 4.612; H 0.615 -0.789 3.079; O 2.074 -3.509 3.767; H 2.952 -3.076 3.878; H 1.431 -2.769 3.875; O 2.185 -3.298 1.006; H 2.798 -2.526 1.007; H 2.106 -3.507 1.970; O -2.194 3.274 -0.985; H -1.311 2.854 -0.798; H -2.059 3.802 -1.786; O 3.408 2.792 1.561; H 3.773 3.678 1.418; H 2.466 2.944 1.810; O 4.474 -2.053 3.821; H 5.270 -2.579 3.650; H 4.268 -1.609 2.961; O -1.919 -2.156 2.391; H -1.236 -1.934 3.064; H -2.092 -1.285 1.958; O -1.477 1.832 3.137; H -2.258 2.399 3.214; H -1.654 1.255 2.347; O -3.403 0.797 -1.383; H -3.079 1.724 -1.309; H -2.626 0.315 -1.744; O 3.927 0.990 -0.542; H 3.089 0.562 -0.834; H 3.666 1.660 0.129"}, {"species": "[Sn(C₆H₄O₂)(OH)]⁻", "spin": "singlet", "coordination_number": 3, "shape": "distorted trigonal pyramidal", "bonds_to_the_centre": [{"donor": "phenolic O of C₆H₄O₂", "B3LYP-D4_lengths_Å": [2.157, 2.158], "ωB97M-V_bond_orders": [0.5, 0.5]}, {"donor": "OH", "B3LYP-D4_lengths_Å": [2.116], "ωB97M-V_bond_orders": [0.59]}], "ωB97M-V_charges_e": {"Sn": 1.03, "C₆H₄O₂": -1.39, "OH": -0.65}, "most_positive_proton": {"on": "O", "ωB97M-V_charge_e": 0.373, "B3LYP-D4_bond_length_Å": 0.97}, "ωB97M-V_levels_eV": {"highest filled": -7.367, "lowest empty": 0.978}, "ωB97M-V_dipole_D": 4.94, "ωB97M-V_SMD_solvation_energy_kJ_per_mol": -248.2, "CCSD_T1_diagnostic": 0.0161, "B3LYP-D4_zero_point_energy_kJ_per_mol": 257.3, "symmetry_number": 1, "searched": {"relaxations by the learned potential": 176, "constitutions ranked by DFT": 16, "forms that DFT began to relax": 9}, "other_forms": [{"form": "[Sn(C₆H₅O₂)(OH)₂]⁻", "spin": "singlet", "shape": "trigonal pyramidal", "donors": {"phenolic O of C₆H₅O₂": 1, "OH": 2}, "the_ligands'_movable_protons_are_on": {"phenolic O": 1}, "free_energy_above_it_with_no_outer_waters_kJ_per_mol": {"ωB97M-V": 29.1, "PBE0-D3(BJ)": 29.2, "r²SCAN-D4": 27.8, "LC-ωPBE-D3(BJ)": 31.2}}], "B3LYP-D4_harmonic_wavenumbers_cm⁻¹": "60 95 167 174 212 225 248 320 419 471 501 525 580 606 613 729 754 756 798 865 868 938 979 1043 1106 1142 1215 1273 1281 1355 1471 1506 1613 1623 3162 3169 3177 3188 3793", "B3LYP-D4_atoms_Å": "Sn 0.000 0.000 0.000; O -1.989 -0.113 -0.829; C -2.022 -0.693 -2.045; C -3.219 -0.963 -2.721; C -3.205 -1.564 -3.990; C -1.988 -1.900 -4.590; C -0.781 -1.636 -3.925; C -0.779 -1.035 -2.659; O 0.357 -0.757 -1.989; H -4.164 -0.695 -2.241; H -4.149 -1.766 -4.503; H -1.970 -2.368 -5.578; H 0.178 -1.893 -4.385; O -0.193 -1.987 0.700; H 0.197 -2.074 1.584", "forms_compared_with_outer_waters": {"about": "Each is from its own search, and as DFT left it. Their free energies are by ωB97M-V and the learned potential's vibrations, and are unsure by about 10 kJ/mol. ", "forms": [{"form": "[Sn(C₆H₄O₂)(OH)]⁻", "spin": "singlet", "shape": "trigonal pyramidal", "donors": {"phenolic O of C₆H₄O₂": 2, "OH": 1}, "free_energy_kJ_per_mol": 0}, {"form": "[Sn(C₆H₄O₂)(OH)(H₂O)]⁻", "spin": "singlet", "shape": "seesaw", "donors": {"phenolic O of C₆H₄O₂": 2, "OH": 1, "H₂O": 1}, "free_energy_kJ_per_mol": 19}]}, "its_clusters_with_outer_waters": [{"hydrogen_bonds_given_to_the_outer_waters": 1, "hydrogen_bonds_taken_from_them": 5, "ωB97M-V_charge_on_them_e": -0.35, "B3LYP-D4_bonds_to_the_centre_Å": {"phenolic O of C₆H₄O₂": [2.177, 2.183], "OH": [2.127]}, "ωB97M-V_chemical_potential_less_that_with_no_outer_waters_kJ_per_mol": -12.0}], "the_first_cluster's_B3LYP-D4_atoms_Å": "Sn 0.000 0.000 0.000; O -1.970 0.181 -0.910; C -2.326 -0.884 -1.655; C -3.609 -1.039 -2.195; C -3.929 -2.180 -2.948; C -2.966 -3.171 -3.169; C -1.674 -3.022 -2.644; C -1.346 -1.890 -1.893; O -0.112 -1.693 -1.373; H -4.356 -0.263 -2.012; H -4.935 -2.289 -3.360; H -3.215 -4.061 -3.752; H -0.909 -3.785 -2.810; O -0.790 -1.244 1.534; H -0.426 -0.942 2.397; O 1.342 -3.756 -0.409; H 0.759 -3.977 0.355; H 0.816 -3.055 -0.870; O 1.135 -4.442 3.847; H 0.597 -4.407 4.652; H 0.499 -4.276 3.102; O -3.914 0.936 0.869; H -3.226 0.740 0.186; H -3.918 0.116 1.402; O 2.564 -2.079 3.500; H 2.757 -2.067 2.532; H 2.114 -2.942 3.658; O 0.477 -0.373 3.902; H 0.059 -0.648 4.732; H 1.261 -0.975 3.799; O 1.876 -1.434 -3.240; H 2.674 -1.286 -2.710; H 1.156 -1.534 -2.571; O 3.066 -2.012 0.775; H 3.973 -2.278 0.563; H 2.486 -2.686 0.330; O -2.863 -5.144 1.440; H -3.433 -4.612 0.824; H -2.988 -6.075 1.203; O -4.380 -3.373 0.097; H -4.038 -2.647 0.681; H -4.170 -3.093 -0.811; O -3.400 -1.620 1.942; H -2.423 -1.477 1.777; H -3.440 -2.262 2.685; O -0.404 -3.894 1.703; H -0.591 -2.915 1.630; H -1.262 -4.357 1.573; O -3.429 -3.759 3.780; H -2.637 -3.752 4.337; H -3.215 -4.378 3.044"}], "run_times": ["a search by a learned potential (OrbMol-v2, with a cheap continuum), with single points and forces by B3LYP-D4 in C-PCM water in PySCF, 2 runs (24 to 25 atoms): 513 to 629 s each on 8 vCPUs (Intel Xeon).", "relaxation of the likeliest forms by B3LYP-D4 in C-PCM water, in PySCF, 2 runs (24 to 25 atoms): 595 to 705 s each on 8 vCPUs (AMD EPYC, Intel Xeon).", "a search by a learned potential (OrbMol-v2, with a cheap continuum), with single points by B3LYP-D4 in C-PCM water in PySCF (3 atoms): 18 s on 8 vCPUs (AMD EPYC).", "relaxation of the likeliest forms by B3LYP-D4 in C-PCM water, in PySCF (3 atoms): 17 s on 4 vCPUs (AMD EPYC).", "vibrations by B3LYP-D4 in C-PCM water, in PySCF, 2 runs (2 to 3 atoms): 5 to 7 s each on 4 vCPUs (AMD EPYC).", "def2-TZVPD single points in PySCF, in four functionals in SMD water, and in ωB97M-V also in C-PCM and a vacuum, 9 runs (2 to 22 atoms): 5 to 1,168 s each on 4 vCPUs (AMD EPYC, Intel Xeon).", "def2-TZVPD single points in PySCF, in four functionals in SMD water, and in ωB97M-V also in C-PCM and a vacuum (25 atoms): 727 s on 8 vCPUs (AMD EPYC).", "vibrations by B3LYP-D4 in C-PCM water, in PySCF, 4 runs (15 to 22 atoms): 181 to 879 s each on 16 vCPUs (AMD EPYC, Intel Xeon).", "a search of outer waters by a learned potential (OrbMol-v2, with a cheap continuum), 3 runs (51 to 58 atoms): 887 to 1,826 s each on 32 vCPUs (AMD EPYC).", "relaxation with outer waters by B3LYP-D4 in C-PCM water, in PySCF, 3 runs (51 to 58 atoms): 596 to 1,520 s each on 16 vCPUs (AMD EPYC, Intel Xeon).", "vibrations with outer waters by B3LYP-D4 in C-PCM water, in PySCF, 5 runs (51 to 58 atoms): 1,566 to 2,362 s each on 32 vCPUs (AMD EPYC).", "def2-TZVPD single points in PySCF, in three functionals in SMD water, 2 runs (54 to 58 atoms): 732 to 1,431 s each on 32 vCPUs (AMD EPYC, Intel Xeon).", "a search for forms with more bound waters by a learned potential (OrbMol-v2, with a cheap continuum), with single points by B3LYP-D4 in C-PCM water in PySCF (21 atoms): 109 s on 8 vCPUs (AMD EPYC).", "def2-TZVPD single points in PySCF, in three functionals in SMD water (51 atoms): 1,648 s on 16 vCPUs (Intel Xeon).", "relaxation by B3LYP-D4 in C-PCM water, in PySCF (2 atoms): 17 s on 4 vCPUs (AMD EPYC)."]}